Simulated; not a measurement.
{"formula": "Y2Co2SnSiC", "space_group": "Cm", "property": "Mössbauer parameters", "of": {"nucleus": "119Sn"}, "method": {"name": "r²SCAN", "program": "dft", "known_error": "In our tests its isomer shifts missed 27 measured ones by 0.12 mm/s on average, and its splittings were typically a quarter off, and too large for tin(II)."}, "notes": ["The parameters are for atoms at rest. Velocities are for the γ ray of 23.87 keV. The splitting has the sign of eQVzz, for the excited level's tabulated quadrupole moment Q of −132 mb (Stone, IAEA, INDC(NDS)-0833, 2021).", "The hyperfine field rests on the calculated magnetic order, leaves out its orbital and dipolar parts, and isn't given as a value. At Sb in Pd₂MnSb it was 15% too large (Phys. Rev. C 13, OSTI 7362589).", "The isomer shift is against CaSnO₃ or SnO₂, from the density at the nucleus by a straight line that is fitted to the measured shifts of 27 sites. How well it ranks similar crystals hasn't been tested.", "Spin–orbit coupling is left out, which can move the gradients at and beside Sn. In our tests it moved some heavy elements' by next to nothing, and Bi's in Bi₂Se₃ by over half.", "The gradients are those of the magnetic state, whose order, uneven filling of the orbitals or slight distortion can give a site a gradient or an asymmetry that the structure's symmetry forbids.", "The remaining notes are on the crystal's structure and ground state.", "r²SCAN puts the magnetic metals Cr, Fe and Co too low in energy beside many of their compounds, so one that has been made can seem unstable, most of all where that element is among its competing phases.", "r²SCAN can give a metal moments that are too large, or that the real one lacks, and can choose the wrong order."], "values": {"sites": {"Sn": {"isomer_shift_mm_per_s": 1.76, "quadrupole_splitting_mm_per_s": -0.89, "Vzz_1e21_V_per_m2": 10.8, "asymmetry": 0.11, "Vzz_axis": "at 54° to its shortest bond (to Co)", "contact_hyperfine_field_T": null}}}, "structure": {"cell": {"a": 10.952, "b": 3.975, "c": 6.993, "beta": 128.89}, "sites": [["Y", "2a", 0, 0, 0], ["Y", "2a", 0.1156, 0, 0.5736], ["Co", "2a", 0.3558, 0, 0.1737], ["Co", "2a", 0.7323, 0, 0.3361], ["Sn", "2a", 0.3994, 0, 0.5806], ["Si", "2a", 0.7237, 0, 0.9968], ["C", "2a", 0.5489, 0, 0.272]], "relaxed_in": "r²SCAN", "starting_structure": "a calculated one from the Open Quantum Materials Database"}, "ground_state": {"method": "r²SCAN", "program": "dft", "energy_above_hull_meV_per_atom": 103, "magnetic_order": "antiferromagnetic"}, "notes_on_the_results": {"notes": ["At Sn the calculation gives a contact hyperfine field of size 1.4 T.", "By Löwdin's projections, Sn's valence shell holds 1.34 s and 3.11 p electrons, of which the p orbital along the axis of Vzz holds 0.93 electrons, and the two across it 1.09 each on average. These counts move charge from anions to cations, so they compare only between sites with like neighbours, and to about 0.03 electron. In our tests an imbalance of under 0.2 electron followed the gradient poorly. In a few test crystals an s electron was worth about +3.6 mm/s of shift, and a p electron −0.4."]}, "run_times": {"this_property": ["r²SCAN single point with electric field gradients, 2 runs (28 atoms, spin-polarised): 2.4 min (108 k-points) and 6.1 min (210 k-points) on 16 vCPUs.", "r²SCAN single point (28 atoms, 216 k-points, spin-polarised): 13 min on 16 vCPUs (Intel Xeon).", "Together these used 5.7 vCPU-hours."]}}